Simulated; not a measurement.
{"material": "amorphous Zr₀.₈Ta₀.₂O₂.₁ on Si₃Ge", "family": "amorphous insulators on silicon, germanium and other cubic channels", "design": {"channel": "Si3Ge", "host": "Zr", "guest": "Ta", "share": 0.2, "nitrogen": 0}, "what": "one periodic stack of amorphous Zr₀.₈Ta₀.₂O₂.₁ and Si₃Ge(001), with two interfaces", "formula": "Ta8Zr32Ge24O100Si64", "method": "A stack is periodic, with two abrupt interfaces on Si₃Ge(001), and has no native oxide, interlayer, hydrogen or fixed charge. The insulator has just enough extra anions to take the electrons of the faces' cut bonds. The channel is an unstrained, ordered cell of eight atoms, and not a random alloy. The insulator was melted and quenched between the faces by the learned potential PET-MAD, with every mass set to 25 u, under restraints that keep the channel whole, its back bonds free of anions, the anions apart and the film unpolarised. Then r²SCAN relaxed it for up to about eight steps at one k-point, with the channel's inner planes held, and lined up the two sides by the potentials at their atoms. The insulator's edges are medians over 6 cells of the glass alone, which PET-MAD quenched and r²SCAN relaxed. They are from PBE0 with 1/ε∞ of exact exchange, in one snapshot of PET-MAD's zero-point and 300 K vibrations. The channel's edges are HSE06's at r²SCAN's lattice, with the valence edge raised as spin–orbit coupling raises r²SCAN's. The code is our DFT code, but for the channel's lattice and spin–orbit shift and the glass's ε∞, which are VASP's.", "check_against_measurements": {"summary": "This method failed its check, against internal photoemission from one group on 12 channels and photoemission from seven groups on silicon. Between channels, a change in the insulator's conduction edge over the channel's valence edge was 0.68 eV off (root mean square), where 0.5 was allowed and predicting no change gives 0.70. A change of insulator was 0.69 eV off for electrons, against 0.64, and 0.87 for holes, against 0.92. Without silica, both were about twice as far off as predicting no change. Against internal photoemission, the conduction edges of insulators other than silica lay 0.5 eV too low on silicon, on average, and 0.5 eV too high on germanium. Barriers for holes were 0.7 eV too high on average, and Al₂O₃'s and HfO₂'s on silicon 0.9 to 2.3 eV too high. Nine of the alloy channels weren't compared, SiGe among them. The channel's gap, which the barrier for electrons subtracts, is unchecked, as are the density, the permittivity and the bonds.", "properties": {}}, "caveats": ["The potential feels no long-range field, and it sets where the ions near the interface end up, and so the interface's dipole. Melting eight pairs again in r²SCAN moved their mean barriers by up to 0.7 eV, and the standard errors leave that out.", "A stack has a gap if r²SCAN gives it over 0.3 eV at its one k-point. The others are averaged in, and the mean is unsound if they are the majority.", "By our own rule, a cell is partly crystallised if its cations' strongest Bragg peak is over half a perfect crystal's. Glassy ones have 0.15 to 0.4 of it, and some lie between.", "The hybrid's gaps of these glasses can miss those of real films by about 2 eV either way. Silica's is 9.9 eV against a measured 8.9 (Afanas'ev and Stesmans, 2000)."], "against_photoemission": "This very pair wasn't compared. In the check's ZrO₂ on Si, the insulator's conduction edge over the channel's valence edge is 0.57 eV below the median of 3 series of measurements (whose values span 1.0 eV), and the barrier for holes is 0.30 eV above the median of 3 series of measurements (whose values span 0.6 eV). This design may miss by another amount.", "this_stack": {"electron_barrier_ev": null, "hole_barrier_ev": null, "r2scan_gap_at_one_k_point_ev": 1.136}, "mean_of_all_stacks": {"electron_barrier_ev": null, "hole_barrier_ev": null, "percent_with_a_gap": 100.0}, "partly_crystallised": false, "strongest_bragg_peak_of_the_cations": 0.218, "mean_atom_of_the_channel_faces": {"bonds_to_insulator_anions": 2.0, "bonds_to_insulator_cations": 0.0, "bonds_along_the_face": 0.0, "share_with_under_four_bonds": 0.0}, "largest_force_left_ev_angstrom": 0.067, "quench_ps": 14.1, "structure_from_learned_potential": {"lattice_angstrom": [[10.99, 0.0, 0.0], [0.0, 10.99, 0.0], [0.0, 0.0, 32.149]], "sites_fractional": [["Si", 0.9673, 0.977, 0.4301], ["Si", 0.2736, 0.2785, 0.4248], ["Si", 0.0244, 0.5296, 0.4308], ["Si", 0.2314, 0.7447, 0.4306], ["Si", 0.5103, 0.0297, 0.4318], ["Si", 0.7347, 0.216, 0.4286], ["Si", 0.4852, 0.4754, 0.4242], ["Si", 0.764, 0.7662, 0.4314], ["Ge", 0.1206, 0.3804, 0.3862], ["Si", 0.377, 0.1303, 0.3849], ["Ge", 0.1168, 0.875, 0.3871], ["Si", 0.3756, 0.6306, 0.388], ["Ge", 0.63, 0.3653, 0.3855], ["Si", 0.8724, 0.1171, 0.384], ["Ge", 0.615, 0.8743, 0.3903], ["Si", 0.8769, 0.6296, 0.388], ["Si", 0.9978, 0.2485, 0.3434], ["Ge", 0.249, 0.001, 0.3436], ["Si", 0.9974, 0.7494, 0.3423], ["Ge", 0.2514, 0.5048, 0.3425], ["Si", 0.501, 0.2486, 0.341], ["Ge", 0.7445, 0.9943, 0.3421], ["Si", 0.4986, 0.7498, 0.3438], ["Ge", 0.7534, 0.501, 0.3437], ["Si", 0.1236, 0.1264, 0.2991], ["Si", 0.3764, 0.3736, 0.2991], ["Si", 0.1236, 0.6264, 0.2991], ["Si", 0.3764, 0.8736, 0.2991], ["Si", 0.6236, 0.1264, 0.2991], ["Si", 0.8764, 0.3736, 0.2991], ["Si", 0.6236, 0.6264, 0.2991], ["Si", 0.8764, 0.8736, 0.2991], ["Si", 0.9986, 0.0014, 0.2573], ["Si", 0.2514, 0.2486, 0.2573], ["Si", 0.9986, 0.5014, 0.2573], ["Si", 0.2514, 0.7486, 0.2573], ["Si", 0.4986, 0.0014, 0.2573], ["Si", 0.7514, 0.2486, 0.2573], ["Si", 0.4986, 0.5014, 0.2573], ["Si", 0.7514, 0.7486, 0.2573], ["Ge", 0.1236, 0.3736, 0.2146], ["Si", 0.3764, 0.1264, 0.2146], ["Ge", 0.1236, 0.8736, 0.2146], ["Si", 0.3764, 0.6264, 0.2146], ["Ge", 0.6236, 0.3736, 0.2146], ["Si", 0.8764, 0.1264, 0.2146], ["Ge", 0.6236, 0.8736, 0.2146], ["Si", 0.8764, 0.6264, 0.2146], ["Si", 0.9986, 0.2486, 0.1709], ["Ge", 0.2514, 0.0014, 0.1709], ["Si", 0.9986, 0.7486, 0.1709], ["Ge", 0.2514, 0.5014, 0.1709], ["Si", 0.4986, 0.2486, 0.1709], ["Ge", 0.7514, 0.0014, 0.1709], ["Si", 0.4986, 0.7486, 0.1709], ["Ge", 0.7514, 0.5014, 0.1709], ["Si", 0.1236, 0.1264, 0.1282], ["Si", 0.3764, 0.3736, 0.1282], ["Si", 0.1236, 0.6264, 0.1282], ["Si", 0.3764, 0.8736, 0.1282], ["Si", 0.6236, 0.1264, 0.1282], ["Si", 0.8764, 0.3736, 0.1282], ["Si", 0.6236, 0.6264, 0.1282], ["Si", 0.8764, 0.8736, 0.1282], ["Si", 0.9961, 0.0023, 0.0838], ["Si", 0.2517, 0.2541, 0.0879], ["Si", 0.0, 0.5001, 0.0863], ["Si", 0.2531, 0.7508, 0.0866], ["Si", 0.4974, 0.0002, 0.0883], ["Si", 0.7504, 0.2485, 0.0832], ["Si", 0.4935, 0.5003, 0.0832], ["Si", 0.7507, 0.7508, 0.089], ["Ge", 0.1305, 0.3772, 0.0431], ["Si", 0.3763, 0.1288, 0.0484], ["Ge", 0.1258, 0.8696, 0.0435], ["Si", 0.3712, 0.6349, 0.0402], ["Ge", 0.6118, 0.364, 0.0393], ["Si", 0.88, 0.1315, 0.0372], ["Ge", 0.6217, 0.8712, 0.0479], ["Si", 0.8722, 0.6289, 0.0474], ["Si", 0.0313, 0.2438, 0.9971], ["Ge", 0.2345, 0.0275, 0.004], ["Si", 0.004, 0.7357, 0.0037], ["Ge", 0.219, 0.5377, 0.9941], ["Si", 0.5055, 0.2106, 0.9979], ["Ge", 0.7254, 0.0047, 0.9995], ["Si", 0.5258, 0.7341, 0.0023], ["Ge", 0.7311, 0.5182, 0.0037], ["O", 0.9231, 0.6616, 0.9028], ["O", 0.1594, 0.9665, 0.72], ["Ta", 0.4859, 0.2803, 0.7188], ["Zr", 0.1304, 0.645, 0.7924], ["O", 0.7204, 0.4084, 0.5443], ["Zr", 0.861, 0.4879, 0.5864], ["Zr", 0.6506, 0.5629, 0.5159], ["O", 0.9007, 0.0612, 0.7225], ["O", 0.3245, 0.0073, 0.9597], ["O", 0.866, 0.5867, 0.7149], ["O", 0.4464, 0.9958, 0.4751], ["Zr", 0.7877, 0.711, 0.759], ["O", 0.3129, 0.6182, 0.7779], ["Ta", 0.1971, 0.263, 0.5264], ["O", 0.9493, 0.8294, 0.9705], ["Zr", 0.5653, 0.7526, 0.676], ["Ta", 0.3808, 0.1124, 0.9145], ["Zr", 0.3607, 0.492, 0.5594], ["O", 0.6809, 0.0479, 0.7658], ["O", 0.9741, 0.3378, 0.6263], ["O", 0.501, 0.8139, 0.9606], ["O", 0.9467, 0.8572, 0.6404], ["O", 0.7803, 0.1418, 0.8393], ["O", 0.6969, 0.4209, 0.8651], ["O", 0.1676, 0.8046, 0.6432], ["O", 0.3983, 0.4317, 0.7285], ["O", 0.8369, 0.8762, 0.7936], ["O", 0.6978, 0.8301, 0.7182], ["Zr", 0.9953, 0.7064, 0.6749], ["O", 0.8742, 0.3598, 0.7064], ["Zr", 0.4223, 0.333, 0.8282], ["Zr", 0.2433, 0.5356, 0.7071], ["Zr", 0.4841, 0.0464, 0.649], ["O", 0.7713, 0.1877, 0.5635], ["O", 0.2568, 0.6588, 0.543], ["O", 0.2379, 0.4376, 0.5135], ["O", 0.6226, 0.3634, 0.7035], ["O", 0.5635, 0.1072, 0.7036], ["Zr", 0.2832, 0.845, 0.6967], ["Zr", 0.016, 0.9427, 0.7565], ["O", 0.8082, 0.2405, 0.4715], ["O", 0.8028, 0.1053, 0.6512], ["O", 0.4103, 0.8639, 0.5589], ["O", 0.5317, 0.4601, 0.7991], ["O", 0.6206, 0.6293, 0.9882], ["O", 0.2602, 0.5462, 0.9411], ["O", 0.3161, 0.0191, 0.8066], ["Zr", 0.7294, 0.5044, 0.6781], ["O", 0.4175, 0.8258, 0.6439], ["O", 0.6334, 0.6737, 0.7991], ["O", 0.942, 0.6091, 0.787], ["O", 0.5607, 0.9515, 0.8221], ["O", 0.4195, 0.2371, 0.9578], ["Zr", 0.2324, 0.1731, 0.6825], ["O", 0.9372, 0.7996, 0.7259], ["O", 0.5003, 0.2256, 0.7781], ["O", 0.2608, 0.8208, 0.4722], ["O", 0.1557, 0.5804, 0.8498], ["Ta", 0.066, 0.9533, 0.6138], ["Zr", 0.1889, 0.9395, 0.8474], ["O", 0.7438, 0.889, 0.8747], ["O", 0.9836, 0.4976, 0.4778], ["O", 0.2748, 0.1141, 0.5371], ["O", 0.4, 0.6672, 0.7028], ["O", 0.8023, 0.6232, 0.549], ["O", 0.4157, 0.2286, 0.6656], ["O", 0.0005, 0.0436, 0.4733], ["Zr", 0.939, 0.2107, 0.6749], ["O", 0.6286, 0.6216, 0.6434], ["O", 0.948, 0.0163, 0.5776], ["O", 0.4266, 0.5091, 0.8651], ["O", 0.0816, 0.2186, 0.7189], ["O", 0.1133, 0.4861, 0.7496], ["Zr", 0.8899, 0.1353, 0.514], ["Zr", 0.4635, 0.0307, 0.7742], ["O", 0.0042, 0.7532, 0.5232], ["O", 0.3022, 0.565, 0.6128], ["O", 0.1611, 0.7095, 0.7195], ["Zr", 0.8274, 0.3219, 0.8365], ["O", 0.0708, 0.6155, 0.9819], ["O", 0.3118, 0.1765, 0.7382], ["O", 0.1072, 0.564, 0.6628], ["O", 0.5104, 0.597, 0.5484], ["O", 0.3793, 0.3778, 0.4372], ["O", 0.245, 0.3321, 0.5816], ["Ta", 0.5979, 0.8627, 0.913], ["O", 0.561, 0.5157, 0.4648], ["O", 0.3054, 0.018, 0.6568], ["O", 0.5763, 0.7092, 0.8893], ["O", 0.2834, 0.7981, 0.8725], ["O", 0.6108, 0.114, 0.9835], ["O", 0.7823, 0.9875, 0.522], ["O", 0.4911, 0.3492, 0.5649], ["Zr", 0.6028, 0.5625, 0.8499], ["O", 0.8703, 0.5851, 0.6374], ["O", 0.7567, 0.8387, 0.5818], ["Zr", 0.9033, 0.8358, 0.9096], ["O", 0.1365, 0.6317, 0.4462], ["O", 0.2181, 0.3639, 0.6727], ["Zr", 0.7534, 0.0106, 0.595], ["O", 0.6348, 0.9329, 0.6505], ["Ta", 0.7268, 0.9883, 0.8198], ["O", 0.9416, 0.3859, 0.8772], ["O", 0.2151, 0.2295, 0.4675], ["Zr", 0.2911, 0.6218, 0.8851], ["O", 0.0382, 0.5158, 0.5699], ["Ta", 0.6401, 0.2912, 0.5826], ["Zr", 0.8333, 0.8081, 0.5271], ["O", 0.4525, 0.2254, 0.8748], ["Zr", 0.1504, 0.2106, 0.7791], ["O", 0.0809, 0.1023, 0.645], ["Zr", 0.9494, 0.4898, 0.9259], ["O", 0.0722, 0.0647, 0.8029], ["O", 0.7309, 0.9159, 0.9507], ["O", 0.4976, 0.9916, 0.8997], ["O", 0.7953, 0.4874, 0.9549], ["O", 0.6368, 0.614, 0.7221], ["Zr", 0.4846, 0.5898, 0.7595], ["O", 0.0321, 0.9166, 0.8814], ["O", 0.0025, 0.3401, 0.9612], ["O", 0.179, 0.9006, 0.5717], ["O", 0.0337, 0.2421, 0.5344], ["O", 0.7874, 0.4292, 0.7859], ["O", 0.1128, 0.8255, 0.7991], ["Zr", 0.0992, 0.6024, 0.5166], ["Ta", 0.9327, 0.4454, 0.7558], ["Zr", 0.1344, 0.4267, 0.6211], ["O", 0.2533, 0.3172, 0.8138], ["O", 0.5807, 0.1252, 0.6011], ["O", 0.9873, 0.314, 0.7921], ["Zr", 0.3183, 0.9443, 0.5164], ["O", 0.8693, 0.8679, 0.4451], ["O", 0.6229, 0.1235, 0.4407], ["O", 0.2405, 0.0874, 0.8854], ["O", 0.724, 0.7197, 0.4791], ["O", 0.4348, 0.9058, 0.7277], ["Zr", 0.7304, 0.0087, 0.7058], ["O", 0.1228, 0.1342, 0.9842], ["O", 0.7176, 0.3829, 0.6244], ["Zr", 0.299, 0.763, 0.5955]]}, "structure_after_r2scan": {"lattice_angstrom": [[10.99, 0.0, 0.0], [0.0, 10.99, 0.0], [0.0, 0.0, 32.149]], "sites_fractional": [["Si", 0.9682, 0.9765, 0.4283], ["Si", 0.2746, 0.2779, 0.4231], ["Si", 0.0246, 0.5284, 0.4291], ["Si", 0.2321, 0.7419, 0.4287], ["Si", 0.5112, 0.0293, 0.4298], ["Si", 0.7337, 0.215, 0.4265], ["Si", 0.4842, 0.475, 0.423], ["Si", 0.766, 0.7664, 0.4296], ["Ge", 0.1199, 0.3784, 0.3858], ["Si", 0.3771, 0.1295, 0.3841], ["Ge", 0.1182, 0.8747, 0.3865], ["Si", 0.3768, 0.6303, 0.3874], ["Ge", 0.6299, 0.3664, 0.3849], ["Si", 0.8727, 0.117, 0.3833], ["Ge", 0.6148, 0.8728, 0.39], ["Si", 0.8772, 0.6287, 0.3872], ["Si", 0.9976, 0.2481, 0.3425], ["Ge", 0.2496, 0.001, 0.3426], ["Si", 0.9976, 0.7496, 0.3417], ["Ge", 0.2512, 0.5045, 0.3421], ["Si", 0.5011, 0.2484, 0.3405], ["Ge", 0.7443, 0.9938, 0.3416], ["Si", 0.4985, 0.7493, 0.3429], ["Ge", 0.7536, 0.501, 0.3428], ["Si", 0.1236, 0.1264, 0.2991], ["Si", 0.3764, 0.3736, 0.2991], ["Si", 0.1236, 0.6264, 0.2991], ["Si", 0.3764, 0.8736, 0.2991], ["Si", 0.6236, 0.1264, 0.2991], ["Si", 0.8764, 0.3736, 0.2991], ["Si", 0.6236, 0.6264, 0.2991], ["Si", 0.8764, 0.8736, 0.2991], ["Si", 0.9986, 0.0014, 0.2573], ["Si", 0.2514, 0.2486, 0.2573], ["Si", 0.9986, 0.5014, 0.2573], ["Si", 0.2514, 0.7486, 0.2573], ["Si", 0.4986, 0.0014, 0.2573], ["Si", 0.7514, 0.2486, 0.2573], ["Si", 0.4986, 0.5014, 0.2573], ["Si", 0.7514, 0.7486, 0.2573], ["Ge", 0.1236, 0.3736, 0.2146], ["Si", 0.3764, 0.1264, 0.2146], ["Ge", 0.1236, 0.8736, 0.2146], ["Si", 0.3764, 0.6264, 0.2146], ["Ge", 0.6236, 0.3736, 0.2146], ["Si", 0.8764, 0.1264, 0.2146], ["Ge", 0.6236, 0.8736, 0.2146], ["Si", 0.8764, 0.6264, 0.2146], ["Si", 0.9986, 0.2486, 0.1709], ["Ge", 0.2514, 0.0014, 0.1709], ["Si", 0.9986, 0.7486, 0.1709], ["Ge", 0.2514, 0.5014, 0.1709], ["Si", 0.4986, 0.2486, 0.1709], ["Ge", 0.7514, 0.0014, 0.1709], ["Si", 0.4986, 0.7486, 0.1709], ["Ge", 0.7514, 0.5014, 0.1709], ["Si", 0.1236, 0.1264, 0.1282], ["Si", 0.3764, 0.3736, 0.1282], ["Si", 0.1236, 0.6264, 0.1282], ["Si", 0.3764, 0.8736, 0.1282], ["Si", 0.6236, 0.1264, 0.1282], ["Si", 0.8764, 0.3736, 0.1282], ["Si", 0.6236, 0.6264, 0.1282], ["Si", 0.8764, 0.8736, 0.1282], ["Si", 0.997, 0.0013, 0.0837], ["Si", 0.252, 0.2544, 0.0877], ["Si", 0.0004, 0.5002, 0.0861], ["Si", 0.2532, 0.751, 0.0864], ["Si", 0.4976, 0.9997, 0.0884], ["Si", 0.7502, 0.2478, 0.083], ["Si", 0.4945, 0.4988, 0.0831], ["Si", 0.7512, 0.75, 0.0888], ["Ge", 0.13, 0.3765, 0.0426], ["Si", 0.3766, 0.1283, 0.0483], ["Ge", 0.1269, 0.8698, 0.0427], ["Si", 0.3717, 0.6335, 0.04], ["Ge", 0.6134, 0.3635, 0.0384], ["Si", 0.8804, 0.1302, 0.0371], ["Ge", 0.621, 0.8699, 0.0476], ["Si", 0.8732, 0.6289, 0.0466], ["Si", 0.0322, 0.2406, 0.9974], ["Ge", 0.2368, 0.0272, 0.0039], ["Si", 0.0068, 0.7339, 0.0032], ["Ge", 0.2203, 0.5348, 0.9943], ["Si", 0.5067, 0.2086, 0.998], ["Ge", 0.7257, 0.0037, 0.0003], ["Si", 0.527, 0.7314, 0.0022], ["Ge", 0.7334, 0.5178, 0.0035], ["O", 0.9273, 0.6569, 0.9019], ["O", 0.1658, 0.9595, 0.7181], ["Ta", 0.4903, 0.2756, 0.7178], ["Zr", 0.1404, 0.6421, 0.7907], ["O", 0.7233, 0.4093, 0.5423], ["Zr", 0.862, 0.4898, 0.5839], ["Zr", 0.6502, 0.5641, 0.5142], ["O", 0.9052, 0.0551, 0.7213], ["O", 0.325, 0.0039, 0.9589], ["O", 0.8716, 0.5825, 0.7134], ["O", 0.4468, 0.9928, 0.4731], ["Zr", 0.794, 0.7075, 0.7574], ["O", 0.323, 0.6197, 0.7784], ["Ta", 0.1988, 0.26, 0.5244], ["O", 0.9565, 0.8269, 0.9688], ["Zr", 0.5704, 0.7479, 0.6743], ["Ta", 0.3862, 0.1075, 0.9145], ["Zr", 0.3634, 0.4886, 0.5576], ["O", 0.6852, 0.0362, 0.7643], ["O", 0.9794, 0.3316, 0.6257], ["O", 0.5026, 0.8094, 0.9597], ["O", 0.9516, 0.8514, 0.6388], ["O", 0.788, 0.1367, 0.8364], ["O", 0.6973, 0.413, 0.8627], ["O", 0.1724, 0.7997, 0.6419], ["O", 0.4027, 0.4268, 0.7278], ["O", 0.8439, 0.8692, 0.7924], ["O", 0.7079, 0.8238, 0.7153], ["Zr", 0.0015, 0.7023, 0.6733], ["O", 0.8789, 0.3572, 0.7053], ["Zr", 0.432, 0.3274, 0.828], ["Zr", 0.25, 0.5284, 0.7044], ["Zr", 0.4897, 0.0465, 0.6475], ["O", 0.7767, 0.1882, 0.5619], ["O", 0.2584, 0.6548, 0.5418], ["O", 0.2406, 0.4348, 0.5117], ["O", 0.6258, 0.36, 0.702], ["O", 0.5687, 0.1044, 0.7027], ["Zr", 0.2894, 0.838, 0.6952], ["Zr", 0.0235, 0.9396, 0.7552], ["O", 0.8077, 0.2405, 0.4696], ["O", 0.8071, 0.1014, 0.6499], ["O", 0.4121, 0.8612, 0.5567], ["O", 0.5372, 0.457, 0.7977], ["O", 0.622, 0.6277, 0.9874], ["O", 0.2593, 0.5386, 0.9404], ["O", 0.3272, 0.0007, 0.8046], ["Zr", 0.7345, 0.5002, 0.6767], ["O", 0.4213, 0.816, 0.6421], ["O", 0.6414, 0.6693, 0.7977], ["O", 0.9517, 0.6061, 0.7844], ["O", 0.5677, 0.9478, 0.8218], ["O", 0.4221, 0.2345, 0.9572], ["Zr", 0.2367, 0.168, 0.6811], ["O", 0.9465, 0.795, 0.7244], ["O", 0.5055, 0.2197, 0.7768], ["O", 0.2615, 0.8147, 0.4712], ["O", 0.1618, 0.5739, 0.8479], ["Ta", 0.0694, 0.949, 0.6122], ["Zr", 0.198, 0.9328, 0.8465], ["O", 0.7507, 0.8888, 0.8742], ["O", 0.9856, 0.4952, 0.4763], ["O", 0.2768, 0.1117, 0.5352], ["O", 0.4048, 0.6588, 0.701], ["O", 0.8024, 0.6246, 0.5475], ["O", 0.4198, 0.2255, 0.6645], ["O", 0.0025, 0.0418, 0.472], ["Zr", 0.9431, 0.2074, 0.6734], ["O", 0.6345, 0.6177, 0.6416], ["O", 0.9517, 0.0124, 0.5765], ["O", 0.4325, 0.505, 0.8645], ["O", 0.0852, 0.2148, 0.7169], ["O", 0.1236, 0.4778, 0.7487], ["Zr", 0.8919, 0.1368, 0.5114], ["Zr", 0.4726, 0.0222, 0.7727], ["O", 0.0059, 0.7498, 0.5212], ["O", 0.306, 0.5607, 0.6111], ["O", 0.1689, 0.7016, 0.7182], ["Zr", 0.8327, 0.3184, 0.8354], ["O", 0.073, 0.613, 0.9812], ["O", 0.3146, 0.1743, 0.7369], ["O", 0.112, 0.5586, 0.661], ["O", 0.5114, 0.5961, 0.5478], ["O", 0.379, 0.3771, 0.4363], ["O", 0.2475, 0.3293, 0.5797], ["Ta", 0.6038, 0.8586, 0.9137], ["O", 0.558, 0.5152, 0.4643], ["O", 0.3125, 0.0131, 0.6555], ["O", 0.5903, 0.7051, 0.8887], ["O", 0.2897, 0.7905, 0.8718], ["O", 0.6106, 0.1106, 0.9832], ["O", 0.7852, 0.9879, 0.5208], ["O", 0.4947, 0.347, 0.5628], ["Zr", 0.6081, 0.5594, 0.8492], ["O", 0.876, 0.582, 0.6361], ["O", 0.7597, 0.8385, 0.5799], ["Zr", 0.9093, 0.8312, 0.9085], ["O", 0.1373, 0.6289, 0.4441], ["O", 0.2232, 0.3585, 0.6703], ["Zr", 0.7568, 0.0103, 0.5928], ["O", 0.637, 0.9302, 0.649], ["Ta", 0.7342, 0.9816, 0.8191], ["O", 0.9427, 0.3841, 0.8765], ["O", 0.2147, 0.2278, 0.4657], ["Zr", 0.2941, 0.6141, 0.8847], ["O", 0.0392, 0.5127, 0.5682], ["Ta", 0.6446, 0.2909, 0.5805], ["Zr", 0.8358, 0.808, 0.5249], ["O", 0.4599, 0.2195, 0.8743], ["Zr", 0.1537, 0.2147, 0.7777], ["O", 0.0857, 0.0979, 0.6436], ["Zr", 0.9508, 0.4851, 0.9264], ["O", 0.085, 0.0632, 0.8002], ["O", 0.734, 0.9129, 0.9511], ["O", 0.5039, 0.9876, 0.9002], ["O", 0.7951, 0.4845, 0.954], ["O", 0.6421, 0.6098, 0.7202], ["Zr", 0.4906, 0.5863, 0.7583], ["O", 0.0385, 0.9091, 0.879], ["O", 0.0029, 0.3344, 0.9604], ["O", 0.1822, 0.8969, 0.5703], ["O", 0.0353, 0.2407, 0.533], ["O", 0.7959, 0.4285, 0.7848], ["O", 0.1194, 0.8217, 0.7975], ["Zr", 0.1019, 0.5994, 0.5145], ["Ta", 0.94, 0.4442, 0.7542], ["Zr", 0.1365, 0.4224, 0.619], ["O", 0.2634, 0.3103, 0.8135], ["O", 0.5858, 0.125, 0.5996], ["O", 0.9924, 0.3118, 0.7909], ["Zr", 0.3193, 0.9412, 0.5142], ["O", 0.8704, 0.8679, 0.4439], ["O", 0.6224, 0.1237, 0.4398], ["O", 0.2494, 0.0811, 0.8831], ["O", 0.7253, 0.7198, 0.4774], ["O", 0.4433, 0.8978, 0.7256], ["Zr", 0.7353, 0.0035, 0.7042], ["O", 0.1252, 0.1327, 0.9837], ["O", 0.722, 0.3813, 0.6226], ["Zr", 0.3037, 0.7593, 0.5937]]}, "definitions": "The barrier for holes is the channel's valence edge less the insulator's, and that for electrons is the insulator's conduction edge less the channel's. By our own rule, the glass's valence edge passes over one filled level for every 20 anions, which in oxides usually puts it 0.2 to 0.7 eV under the highest, and with nitrogen can put it further. Its conduction edge passes over up to as many empty levels that are spread over fewer than ten atoms.", "notes_on_the_results": {"why_null": "On silicon, melts by this potential put the conduction edges of Al₂O₃, AlN and ZrO₂ 0.9 to 1.7 eV below those from internal photoemission. Si₃Ge wasn't compared, but its faces are mostly silicon, so its barriers are left null too where the cations are mostly Al or mostly Zr."}, "run_times": ["r²SCAN and HSE06 on the channel's crystal in our DFT code (8 atoms): 120 s on 16 vCPUs (Intel Xeon).", "melt, quench and vibrations of the glass with PET-MAD, 6 runs (93 atoms): 1,764 to 1,951 s each on 4 vCPUs (AMD EPYC).", "r²SCAN relaxation of the glass in our DFT code, 6 runs (93 atoms): 109 to 373 s each on 16 vCPUs (AMD EPYC, Intel Xeon).", "levels of the glass in our DFT code, once with HSE06 and twice with dielectric-dependent PBE0, 6 runs (93 atoms): 173 to 375 s each on 16 vCPUs (AMD EPYC).", "melt and quench of the insulator on the channel with PET-MAD, 10 runs (228 atoms): 988 to 1,588 s each on 16 vCPUs (AMD EPYC, Intel Xeon).", "r²SCAN relaxation of the stack in our DFT code, 10 runs (228 atoms): 151 to 380 s each on 16 vCPUs (AMD EPYC, Intel Xeon)."]}